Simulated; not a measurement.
{"material": "amorphous SiO₂/largely crystalline HfO₂ with an oxide layer of 50% C and 50% Ta", "family": "dipole layers between amorphous silica and largely crystalline hafnia", "design": {"dopant": "Ta", "codopant": "C", "share": 50}, "added_cations_1e14_per_cm2": {"C": 3.63, "Ta": 3.63}, "method": "Learned potentials made this structure. NEP89 quenched the two films, and PET-MAD relaxed them, and then, with every mass set to 25 u, melted the middle of the stack at 5000 K, held it at 3200 K for 4.5 ps, cooled it to 1400 K in 9 ps and then to 100 K, and relaxed it. r²SCAN at 500 eV (PAW, Γ point, dipole correction) then relaxed it for up to 12 steps, towards 0.12 eV/Å. Atoms tagged 0 stayed where the potentials put them, and those tagged 2 moved as one body. The undoped stacks' and crystalline oxides' values were calculated beforehand in the DFT code, with the same PAW files. A threshold shift is the vacuum step of a blank, which is the same stack with a layer of HfO₂, less this stack's. In trials with C alone, no chain of bonds joined the silica to the hafnia in 12 of 16 cells. The shift of such a cell is that of two separate faces with the oxide between them, and not of a bonded gate stack. About half of the carbon was free CO₂.", "check_against_measurements": "This method missed its check: for six elements, differences between mean shifts were 0.32 V off, where 0.25 was allowed and predicting no change gives 0.44. That supports a large change's direction, and not its size. The other quantities are unchecked.", "limits": "There is no silicon channel, gate metal or fixed charge, and the layer was put at the interface by hand. The potentials have no explicit long-range electrostatics. PET-MAD's energies favour large dipoles more than r²SCAN's do, so it probably exaggerates differences between layers. The slab's free faces can set its gap. The melt's height is fixed by an assumed volume for each oxide, which the added thickness mostly repeats.", "note": "This is one small glass. Its step scatters from glass to glass by 0.6 to 1.2 V, depending on the layer, so only the mean of many is a prediction. A state's shares are as the DFT code divides it among the atoms, and another division would give other shares.", "zero_of_the_shifts": "The blank only adds HfO₂ to HfO₂, which should shift nothing, yet its vacuum step lies 0.26 ± 0.05 V from that of the stack with no layer, for an unknown cause. So the zero of these shifts is unsure by about that much, and those from the blank were mostly more negative than the measured ones.", "threshold_shift_of_all_cells_V": {"mean": -0.28, "standard_error": 0.088, "cells": 122, "mean_from_the_stack_with_no_layer": -0.017}, "r2SCAN": {"vacuum_step_hafnia_less_silica_eV": -0.586, "slab_gap_eV": 3.832, "highest_filled_state_shares": {"O": 0.95, "Si": 0.0, "Hf": 0.05, "Ta": 0.0, "C": 0.0}, "lowest_empty_state_shares": {"O": 0.41, "Si": 0.0, "Hf": 0.21, "Ta": 0.38, "C": 0.0}, "threshold_shift_V": -1.022, "largest_force_left_eV_per_angstrom": 0.113, "dopants": {"C": {"effective_coordination_number": 2.17, "oxygen_bond_angstrom": 1.188, "share_of_its_oxygens_on_Si": 0.22, "share_of_its_oxygens_on_Hf": 0.0}, "Ta": {"effective_coordination_number": 4.62, "oxygen_bond_angstrom": 1.916, "share_of_its_oxygens_on_Si": 0.12, "share_of_its_oxygens_on_Hf": 0.82}}, "Si_O_Si_bridges": 46, "oxygens_on_one_Si": 4, "O_O_bonds": 0}, "structure_from_the_learned_potentials": {"cell_angstrom": [10.5, 10.5, 30.0], "elements": "O O O Si O Si O Si O O O Si Si O Si O Si O O Si O O O Si Si O O O Si Si O Si O Si O Si O Si O Si O O Si O Si O O O O Si O O O O O O O O O O Si O Si O Si O O O O O Si O Hf Hf O Hf O O O O O O Hf O Hf Hf O Hf O Hf O O O O O Hf Hf Hf O O Hf O Hf O O O O Hf Hf O O O Hf O O O Hf O O Hf O O O Hf O O O O O O Hf O Hf O O O Hf O O Hf O O Hf O O O Ta O O Ta O O C O C O O Ta O O Ta O C O O O C O O O", "tags": "11101001101000111110100100000011100101010110010010110101001111001000111022211212212212111122111211121212112121212212112221222121211121221212122111111111111111111111111111", "positions_angstrom": [[2.68, 5.694, 9.927], [3.496, 9.49, 11.977], [4.47, 0.27, 9.797], [3.048, 6.274, 8.483], [3.348, 9.532, 16.422], [3.704, 4.766, 6.017], [3.866, 1.414, 7.528], [4.572, 0.067, 11.402], [0.672, 9.598, 12.199], [5.513, 8.206, 5.403], [6.892, 5.22, 12.22], [8.765, 9.824, 6.336], [5.03, 0.634, 8.345], [2.208, 0.648, 5.579], [2.024, 9.035, 11.503], [6.49, 8.576, 9.755], [5.679, 7.37, 9.009], [8.457, 8.924, 11.635], [8.928, 1.821, 9.687], [8.962, 6.721, 6.527], [4.263, 5.97, 12.18], [8.94, 5.704, 7.806], [10.147, 10.12, 5.491], [3.056, 5.204, 11.406], [7.987, 1.631, 8.322], [7.657, 6.452, 5.556], [0.04, 3.918, 8.964], [5.44, 9.821, 7.453], [5.764, 9.775, 5.846], [8.961, 4.293, 8.603], [1.271, 7.904, 17.648], [6.884, 8.859, 11.328], [1.037, 1.403, 9.175], [3.611, 1.467, 5.928], [2.461, 5.691, 5.414], [5.781, 6.252, 11.709], [8.666, 0.412, 7.525], [9.739, 2.276, 12.588], [1.766, 6.825, 7.661], [0.899, 10.279, 9.115], [6.324, 6.992, 7.6], [8.107, 4.411, 9.987], [4.771, 2.906, 12.048], [6.371, 1.542, 8.395], [6.106, 6.777, 5.995], [9.257, 0.758, 12.296], [8.414, 3.063, 7.673], [5.112, 5.533, 5.592], [2.003, 9.427, 9.94], [1.471, 6.856, 6.052], [5.779, 6.152, 10.081], [10.016, 9.926, 9.904], [4.819, 0.511, 5.251], [1.206, 1.27, 16.327], [8.879, 8.308, 6.932], [6.121, 3.007, 11.143], [3.632, 4.993, 7.638], [3.628, 3.132, 5.605], [2.004, 7.429, 11.798], [8.464, 3.244, 12.416], [9.714, 9.93, 11.511], [6.226, 7.698, 12.234], [1.202, 9.896, 5.998], [1.726, 8.403, 5.518], [7.444, 3.941, 11.395], [1.096, 9.805, 7.602], [4.09, 7.516, 8.681], [7.354, 10.024, 5.519], [6.111, 10.21, 11.745], [0.28, 2.655, 11.378], [10.48, 2.47, 9.793], [10.402, 6.494, 5.785], [4.1, 9.36, 24.315], [9.357, 9.355, 24.327], [5.246, 0.607, 24.749], [2.945, 0.844, 17.274], [0.054, 3.834, 16.967], [0.32, 2.355, 22.931], [1.626, 5.333, 12.247], [5.572, 5.859, 22.93], [5.243, 4.11, 24.744], [6.977, 4.088, 21.125], [4.096, 5.856, 24.314], [8.102, 2.355, 22.744], [5.739, 0.57, 19.46], [1.438, 0.607, 23.213], [4.28, 1.436, 15.777], [0.189, 4.007, 19.012], [1.108, 8.221, 14.777], [0.214, 7.374, 19.308], [0.323, 9.357, 22.932], [8.098, 5.859, 22.744], [1.662, 0.582, 21.096], [1.833, 4.098, 21.124], [9.435, 4.082, 20.63], [1.432, 7.606, 23.209], [3.082, 2.435, 20.472], [2.941, 5.839, 20.595], [6.873, 9.265, 19.202], [2.806, 0.612, 24.688], [0.319, 0.657, 19.515], [10.5, 7.601, 24.742], [3.061, 9.484, 20.601], [5.242, 7.607, 24.746], [4.028, 6.69, 18.775], [6.916, 0.535, 21.133], [8.061, 0.607, 24.706], [8.134, 5.716, 20.549], [4.097, 2.356, 24.317], [6.899, 2.049, 19.079], [2.845, 5.854, 22.726], [1.683, 7.653, 20.8], [1.434, 4.105, 23.21], [2.851, 9.368, 22.727], [1.624, 2.357, 19.116], [5.578, 9.36, 22.936], [8.179, 2.378, 20.566], [6.888, 7.662, 21.157], [2.803, 4.108, 24.683], [9.354, 2.353, 24.327], [0.318, 5.854, 22.927], [9.733, 9.549, 15.078], [8.057, 7.608, 24.7], [6.688, 4.108, 23.226], [10.499, 4.104, 24.745], [4.148, 1.663, 18.66], [2.85, 2.355, 22.726], [3.952, 4.221, 19.719], [2.803, 7.609, 24.678], [9.412, 0.598, 20.956], [8.397, 9.327, 20.669], [9.525, 5.825, 18.878], [9.352, 5.853, 24.326], [9.618, 2.192, 18.993], [8.056, 4.106, 24.7], [8.106, 9.365, 22.744], [3.777, 4.862, 17.698], [0.004, 0.604, 24.747], [9.337, 7.485, 20.836], [6.692, 0.608, 23.23], [2.086, 10.142, 18.814], [5.577, 2.357, 22.936], [6.687, 7.608, 23.227], [4.391, 9.156, 18.908], [3.528, 3.675, 11.355], [9.91, 9.319, 19.17], [3.07, 7.983, 17.402], [5.114, 4.265, 16.395], [5.878, 7.859, 16.673], [5.675, 7.691, 19.644], [10.404, 6.776, 12.354], [2.702, 3.417, 16.809], [0.175, 8.894, 14.926], [1.646, 5.59, 19.018], [6.28, 8.879, 16.274], [8.966, 6.478, 15.398], [5.09, 3.386, 13.563], [4.148, 3.154, 15.197], [3.253, 6.417, 16.429], [2.423, 3.35, 14.39], [0.934, 2.949, 15.582], [4.27, 7.635, 21.004], [1.057, 6.535, 12.157], [10.316, 2.446, 14.093], [4.224, 1.408, 12.181], [6.651, 6.186, 19.144], [9.821, 5.805, 15.027], [6.666, 9.899, 15.908], [4.238, 0.613, 20.892], [0.196, 5.134, 14.654]]}, "structure_after_r2SCAN": {"cell_angstrom": [10.5, 10.5, 30.0], "elements": "O O O Si O Si O Si O O O Si Si O Si O Si O O Si O O O Si Si O O O Si Si O Si O Si O Si O Si O Si O O Si O Si O O O O Si O O O O O O O O O O Si O Si O Si O O O O O Si O Hf Hf O Hf O O O O O O Hf O Hf Hf O Hf O Hf O O O O O Hf Hf Hf O O Hf O Hf O O O O Hf Hf O O O Hf O O O Hf O O Hf O O O Hf O O O O O O Hf O Hf O O O Hf O O Hf O O Hf O O O Ta O O Ta O O C O C O O Ta O O Ta O C O O O C O O O", "tags": "11101001101000111110100100000011100101010110010010110101001111001000111022211212212212111122111211121212112121212212112221222121211121221212122111111111111111111111111111", "positions_angstrom": [[2.668, 5.683, 9.915], [3.502, 9.443, 11.962], [4.476, 0.246, 9.789], [3.048, 6.274, 8.483], [3.297, 9.441, 16.392], [3.704, 4.766, 6.017], [3.866, 1.414, 7.528], [4.57, 0.033, 11.394], [0.67, 9.578, 12.191], [5.513, 8.206, 5.403], [6.863, 5.191, 12.205], [8.765, 9.824, 6.336], [5.03, 0.634, 8.345], [2.208, 0.648, 5.579], [2.02, 9.011, 11.495], [6.492, 8.556, 9.758], [5.677, 7.357, 9.012], [8.455, 8.896, 11.628], [8.929, 1.813, 9.68], [8.962, 6.721, 6.527], [4.237, 5.955, 12.172], [8.94, 5.704, 7.806], [10.147, 10.12, 5.491], [3.037, 5.184, 11.394], [7.987, 1.631, 8.322], [7.657, 6.452, 5.556], [0.04, 3.918, 8.964], [5.44, 9.821, 7.453], [5.764, 9.775, 5.846], [8.961, 4.293, 8.603], [1.2, 7.748, 17.588], [6.882, 8.834, 11.334], [1.034, 1.395, 9.171], [3.611, 1.467, 5.928], [2.461, 5.691, 5.414], [5.758, 6.232, 11.708], [8.666, 0.412, 7.525], [9.703, 2.262, 12.556], [1.766, 6.825, 7.661], [0.898, 10.272, 9.115], [6.324, 6.992, 7.6], [8.09, 4.408, 9.974], [4.742, 2.875, 12.025], [6.371, 1.542, 8.395], [6.106, 6.777, 5.995], [9.251, 0.733, 12.276], [8.414, 3.063, 7.673], [5.112, 5.533, 5.592], [2.003, 9.424, 9.936], [1.471, 6.856, 6.052], [5.758, 6.136, 10.077], [10.016, 9.905, 9.897], [4.819, 0.511, 5.251], [1.146, 1.181, 16.224], [8.879, 8.308, 6.932], [6.078, 2.993, 11.098], [3.632, 4.993, 7.638], [3.628, 3.132, 5.605], [1.977, 7.405, 11.771], [8.415, 3.2, 12.368], [9.711, 9.903, 11.503], [6.216, 7.675, 12.231], [1.202, 9.896, 5.998], [1.726, 8.403, 5.518], [7.403, 3.919, 11.366], [1.096, 9.805, 7.602], [4.09, 7.516, 8.681], [7.354, 10.024, 5.519], [6.108, 10.185, 11.747], [0.263, 2.646, 11.367], [10.479, 2.465, 9.784], [10.402, 6.494, 5.785], [4.01, 9.159, 24.246], [9.267, 9.154, 24.258], [5.157, 0.406, 24.68], [2.86, 0.754, 17.228], [-0.01, 3.713, 16.929], [0.231, 2.154, 22.861], [1.596, 5.312, 12.216], [5.482, 5.658, 22.861], [5.153, 3.909, 24.675], [6.897, 3.893, 21.044], [4.006, 5.655, 24.245], [8.013, 2.154, 22.675], [5.676, 0.377, 19.391], [1.348, 0.406, 23.143], [4.202, 1.346, 15.727], [0.12, 3.828, 18.973], [1.136, 8.24, 14.716], [0.139, 7.18, 19.237], [0.234, 9.156, 22.862], [8.008, 5.658, 22.674], [1.572, 0.386, 21.02], [1.734, 3.896, 21.028], [9.354, 3.896, 20.579], [1.343, 7.405, 23.139], [3.003, 2.254, 20.389], [2.857, 5.662, 20.538], [6.807, 9.066, 19.135], [2.717, 0.411, 24.618], [0.236, 0.453, 19.438], [10.41, 7.4, 24.673], [2.984, 9.314, 20.549], [5.152, 7.406, 24.676], [3.904, 6.561, 18.759], [6.833, 0.338, 21.061], [7.971, 0.406, 24.636], [8.046, 5.524, 20.474], [4.007, 2.155, 24.248], [6.859, 1.826, 18.991], [2.756, 5.652, 22.656], [1.608, 7.472, 20.725], [1.344, 3.904, 23.14], [2.762, 9.167, 22.658], [1.577, 2.141, 18.994], [5.488, 9.159, 22.866], [8.106, 2.183, 20.498], [6.824, 7.465, 21.088], [2.713, 3.907, 24.614], [9.265, 2.152, 24.257], [0.228, 5.653, 22.857], [9.77, 9.588, 15.017], [7.968, 7.407, 24.631], [6.598, 3.907, 23.157], [10.41, 3.903, 24.675], [4.098, 1.502, 18.605], [2.76, 2.154, 22.657], [3.87, 4.061, 19.661], [2.714, 7.408, 24.608], [9.336, 0.403, 20.886], [8.325, 9.132, 20.602], [9.442, 5.628, 18.822], [9.262, 5.652, 24.256], [9.56, 2.015, 18.948], [7.967, 3.905, 24.631], [8.017, 9.164, 22.675], [3.715, 4.77, 17.652], [-0.086, 0.403, 24.678], [9.27, 7.293, 20.765], [6.602, 0.407, 23.16], [2.038, 9.975, 18.738], [5.487, 2.156, 22.867], [6.597, 7.407, 23.158], [4.324, 8.985, 18.856], [3.5, 3.655, 11.338], [9.833, 9.125, 19.103], [3.006, 7.896, 17.375], [5.062, 4.157, 16.379], [5.778, 7.734, 16.665], [5.594, 7.508, 19.596], [10.379, 6.753, 12.352], [2.642, 3.337, 16.749], [0.206, 8.923, 14.868], [1.563, 5.418, 18.956], [6.226, 8.736, 16.256], [9.081, 6.549, 15.435], [5.079, 3.338, 13.536], [4.107, 3.065, 15.162], [3.231, 6.34, 16.386], [2.395, 3.281, 14.332], [0.903, 2.883, 15.541], [4.216, 7.465, 20.978], [1.031, 6.511, 12.14], [10.259, 2.463, 14.053], [4.193, 1.376, 12.149], [6.538, 5.992, 19.074], [9.942, 5.863, 15.09], [6.666, 9.725, 15.86], [4.157, 0.433, 20.822], [0.324, 5.188, 14.73]]}, "run_times": ["melt and quench of 2 cells with the learned potential PET-MAD, 64 runs (170 atoms): 2,721 to 7,234 s each on 4 vCPUs (AMD EPYC, Intel Xeon).", "r²SCAN relaxation, 125 runs (170 atoms): 143 to 1,451 s each on 16 vCPUs (AMD EPYC, Intel Xeon).", "HSE06 single point, 4 runs (170 atoms): 526 to 774 s each on 16 vCPUs (AMD EPYC, Intel Xeon)."]}